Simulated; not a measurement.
{"formula": "Sr2MgAg4Al3", "space_group": "P-4m2", "property": "optical response and colour of a metal", "method": {"name": "r²SCAN", "program": "dft", "known_error": "In our tests on 21 metals, its reflectance near 633 nm missed the measured one by 4 percentage points in the median, but by 19 to 28 in copper, TiN and AuAl₂, and in an earlier test by 38 in VN."}, "notes": ["The spectrum is that of independent particles, without local fields or spin–orbit coupling. The free electrons' damping isn't calculated, but taken as 0.1 eV. The transitions between bands are smeared by 0.1 eV, and their lifetimes, which would smooth peaks and dips, are left out.", "A reflectance is a flat surface's at normal incidence, and the colour is that of its mirror reflection in daylight. They and ε are means over polarisations. The film is free-standing and has that mean ε, and the sunlight is AM1.5G. The sphere is far smaller than the wavelength, and a value for a range is a mean over photon energy.", "r²SCAN puts the filled d bands of Ag too high, so any transitions from them begin too low, in a true metal by some tenths of an eV.", "The lowest plasmon is taken as the first energy at which ε₁ rises through zero with an ε₂ under 2, or under 5 if that zero is sharp. The strongest peak of energy loss can lie far higher. Over 8 eV ε₁ often grazes zero, so the plasmon can be many eV wide, and another zero could have counted. Its energy hasn't been tested against measurement."], "values": {"unscreened_plasma_energy_of_free_electrons_eV": 5.17, "least_unscreened_plasma_energy_over_polarisations_eV": 4.74, "polarisation_of_plasmon_and_onset": "across c", "lowest_plasmon_eV": 9.47, "interband_onset_eV": null, "reflectance_percent": {"450 nm": 66, "550 nm": 71, "633 nm": 75, "650 nm": 75}, "permittivity_at_633_nm": {"ε1": -14, "ε2": 11}, "interband_ε2": {"0.5 eV": 79, "0.75 eV": 37, "1 eV": 26, "1.25 eV": 26, "1.5 eV": 18, "2 eV": 9.9, "3 eV": 4.0, "5 eV": 3.6}, "plasmonic_quality_−ε1/ε2_at_633_nm": 1.3, "colour_CIELAB": {"L*": 88, "a*": 1, "b*": 5, "C*": 6}, "sunlight_absorbed_by_an_opaque_piece_percent": 26, "daylight_through_a_10_nm_film_percent": 39, "width_of_hyperbolic_range_eV": 0.0, "absorption_of_a_small_sphere_in_water_um2_per_um3": {"400 to 700 nm": 33, "700 to 1350 nm": 4.0}, "mean_interband_ε2_from_800_to_2500_nm": 32}, "structure": {"cell": {"a": 4.561, "c": 10.92}, "sites": [["Sr", "2g", 0, 0.5, 0.2585], ["Mg", "1a", 0, 0, 0], ["Ag", "1c", 0.5, 0.5, 0.5], ["Ag", "1d", 0, 0, 0.5], ["Ag", "2g", 0, 0.5, 0.8609], ["Al", "1b", 0.5, 0.5, 0], ["Al", "2g", 0, 0.5, 0.6205]], "relaxed_in": "r²SCAN", "starting_structure": "a calculated one from the Alexandria database"}, "ground_state": {"method": "r²SCAN", "program": "dft", "energy_above_hull_meV_per_atom": 38, "magnetic_order": "none"}, "notes_on_the_results": {"notes": ["The free electrons' plasma energy is 5.17 eV (5.4 across c and 4.7 along c). The plasmon is given for light polarised across c, where the crystal conducts best. With the transitions between bands, the lowest plasmon lies at 9.47 eV, where that polarisation's ε₁ rises through zero and ε₂, with the free electrons' part, is 1.1.", "Up to 8 eV, the mean ε₂ of the transitions between bands has a local peak of 5.0 at 4.0 eV. For light polarised across c, the ε₂ of the transitions between bands is already over 1 at 0.3 eV, the lowest energy that is looked at, so no onset is given. A clear window, in which it stays under 1 just above the plasmon, is looked for only where the plasmon lies under 5 eV.", "At 633 nm, by axis, ε is −13 + 13i across c and −16 + 7.4i along c. Depending on the polarisation, it reflects 71% across c and 83% along c, a contrast of 12 points.", "The absorption of a small sphere of it in water has no strong, clear peak between 0.5 and 5 eV, but rises to 94 μm² per μm³ by 5 eV. The sphere's plasmon needs ε₁ near −3.5 and a small ε₂."]}, "run_times": {"this_property": ["r²SCAN single point with independent-particle optics (10 atoms, 256 k-points, 128-point k-mesh for the optics, 135 bands, k·p interpolation between the k-points): 1.8 min on 4 vCPUs (AMD EPYC)."]}}